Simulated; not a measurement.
{"formula": "Na2O", "space_group": "Fm-3m", "property": "a structure, formation energy and energy above competing phases from up to four learned potentials", "method": {"name": "a look by learned potentials, starting from the crystal as relaxed in r²SCAN", "program": "UPET 0.3.1; MACE 0.3.16; ASE 3.30", "run_in": "the learned potential PET-MAD", "as_run": ["Learned potentials relaxed the crystal again, with its symmetry kept, so the structure and all values here come from their relaxations and not from DFT's. They give no moments and no gap. This is PET-MAD's structure."], "in_general": "Up to four learned potentials, and not DFT, relax the crystal, its elements and its likeliest competing phases: PET-MAD 1.6 and PET-OMATPES, which learned r²SCAN, and PET-OMat and MACE-MPA-0, which learned PBE. The first that suits it gives the values. None has dispersion or tells magnetic orders apart. For nine in ten dense, nonmagnetic crystals, volume was within 1% of r²SCAN's, and energy above competing phases within 25 meV per atom. ASE relaxes each structure, and our own scripts compare their energies. A gas is taken as a solid, with a fixed correction to r²SCAN's gas in the potentials that learned that functional."}, "notes": ["potential | learned from | space group | volume (Å³ per atom) | formation energy (eV per atom) | height above the lowest mixture (meV per atom)", "Fixed settings of the potentials' relaxations of a crystal and its competing phases, unless a run says otherwise: BFGS moves the atoms and the cell together, in steps of up to 0.15 Å, until the forces are under 0.003 eV/Å or ten energies in a row lie within 0.04 meV per atom. It stops after 300 steps, or fewer in a cell of over 20 atoms, and has then settled only if its energy moved by under 2 meV per atom in the last fifth of those steps."], "structure": {"cell": {"a": 5.498}, "sites": [["Na", "8c", 0.25, 0.25, 0.25], ["O", "4a", 0, 0, 0]], "relaxed_in": "r²SCAN", "starting_structure": "a measured one from the Crystallography Open Database"}, "values": {"volume_in_a_learned_potential_at_its_own_relaxed_structure_in_Å³_per_atom": 13.79, "formation_energy_in_a_learned_potential_at_its_own_relaxed_structures_in_eV_per_atom": -1.362, "energy_above_competing_phases_in_a_learned_potential_at_its_own_relaxed_structures_in_meV_per_atom": -384}, "notes_on_the_results": {"notes": ["Learned potentials relaxed the crystal again, with its symmetry kept, so the structure and all values here come from their relaxations and not from DFT's. They give no moments and no gap. This is PET-MAD's structure.", "Relaxed Na₂O: space group Fm-3m, 3 atoms in the primitive cell, 13.79 Å³ per atom, 2.49 g/cm³", "{\"group\": \"Fm-3m\", \"cell\": {\"a\": 5.489}, \"sites\": [[\"Na\", \"8c\", 0.25, 0.25, 0.25], [\"O\", \"4a\", 0, 0, 0]]}", "Neighbours: Na has 4 O at 2.38 Å [NaO₄ tetrahedron]. O has 8 Na at 2.38 Å [ONa₈ cube]. The shortest Na–Na distance is 2.74 Å.", "PET-MAD | r²SCAN | Fm-3m | 13.79 | −1.362 | −384", "PET-OMATPES | r²SCAN | Fm-3m | 13.72 | −1.376 | −396", "PET-OMat | PBE | Fm-3m | 14.55 | −1.215 | −332", "MACE-MPA-0 | PBE | Fm-3m | 14.55 | −1.186 | −315", "Each potential's energies are on its own scale. It relaxed the elements too, and the listed phases that were likeliest to compete: 5 compounds of other formulas. In PET-MAD the energy above these competing phases is −384 meV per atom, which is the height above the mixture.", "In each potential, the lowest mixture is 67% Na₃O (structure by analogy, space group P6_3/mcm) and 33% Na₂O₂ (from the Materials Project, space group P-62m), by atoms.", "Relaxing the crystal took 2 steps in PET-MAD, 2 steps in PET-OMATPES (from PET-MAD's result), 3 steps in PET-OMat and 3 steps in MACE-MPA-0."]}, "run_times": {"this_calculation": ["The learned potentials MACE-MPA-0, PET-MAD, PET-OMat and PET-OMATPES, relaxation in each, 10 runs: from 16 s (1 atom) to 48 s (8 atoms) on 4 vCPUs (AMD EPYC), summing to 5.1 min."]}}